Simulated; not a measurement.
{"fragment": "MoBr4", "formula": "MoBr4", "covered_by": "Si*, 12 in the cell, or 8.9 a nm²", "face": "Mo₃Si(110)", "about": "Part of a network of reactions for the thermal atomic layer deposition of Mo3Si on itself. The slab was cut from the crystal at rev-vdW-DF2's lattice (a = 4.891 Å), and is 6.7 Å thick, with its lowest 44% of atoms held and Si outermost. In rev-vdW-DF2 it had the lowest surface energy of 15 endings of 5 low-index faces that aren't polar, each in its smallest cell, at chemical potentials midway between those of the film's equilibria with its two neighbouring solids. In rev-vdW-DF2's tests of this slab with Cl, CO and an adatom, a finer k-mesh than the energies' moved an energy of adsorption by up to 0.008 eV (0.5%), a wider cell (where the site was the same) by 0.005 eV (0.3%), and more held layers by 0.05 eV (3.1%), where the percentages are of those energies' mean size.", "method": "Plane-wave PAW DFT in our DFT code. rev-vdW-DF2 made the structures and vibrations, from starts that learned potentials proposed, and r²SCAN+rVV10, optB88-vdW and RPBE are single points on those structures. optB88-vdW is close kin to rev-vdW-DF2, so their agreement shows little. RPBE has no dispersion, so it binds large fragments too weakly, to the slab and to each other. A star marks what is adsorbed. Energies are electronic, with no zero-point energy unless they say so. PET-MAD ran with D3 dispersion. The slab is Mo48Si24, with its lowest 32 atoms held, in a cell of 1.35 nm² by 25 Å, with a dipole correction. Its k-mesh is 2×2 shifted for structures and 3×3 shifted for energies, which are extrapolated from a Gaussian smearing of 0.2 eV. Each energy had a search for lower electronic states. rev-vdW-DF2's also tested for a magnet, and the other methods have spin only where it found one. In a bond or a structure the slab's atoms are marked (s) and the layer's (l), and z is from the slab's highest atom under the layer alone. Atoms count as bonded within 1.22 times the sum of their covalent radii plus 0.1 Å, and hollows of different stacking aren't told apart. Wavenumbers are with the slab held still, so by the reduced mass the stretch of a bond to one of its atoms is too low, by up to about half where that atom is much the lighter. The layer is held still too, so the stretch of a heavy atom's bond to one of its light atoms can be several times too low. The layer serves as the surface. Its atoms stay near their places in the lowest arrangement found in which all touch the slab, and none of the slab's moves by over about 1.8 Å. Each energy is taken against that layer alone. Whatever the equation names is added to the whole layer. Whether such a layer would form, or last at a process's temperature, isn't tested here.", "the_layer_alone_in_rev-vdW-DF2": {"copies_by_their_bonds": {"Si to 3 Mo and 2 Si": 6, "Si to 2 Mo and 2 Si": 4, "Si to 3 Mo and 1 Si": 2}, "contacts_of_bonding_length_between_copies": {"Si–Si": 9}}, "known_errors": ["Against 9 binding energies of H, O and small molecules on Ru, Rh and Ir, derived from measurements, the mean absolute error was 0.33 eV (29% of the mean size) in rev-vdW-DF2, 0.49 (43%) in r²SCAN+rVV10, 0.33 (29%) in optB88-vdW and 0.29 (25%) in RPBE. In rev-vdW-DF2, all of them were too strong. RPBE's error is mostly that of NH₃ and two alkanes, which it binds too weakly or not at all. In rev-vdW-DF2, 7 differences between them of over 0.2 eV (0.61 on average) were 25% off, and 100% had the right sign. So rev-vdW-DF2 missed our pass mark (0.2 eV and 25%, with differences under 50% off and 85% right in sign). Trends between faces are barely tested. No measured case had a halogen, a precursor or a large ligand, or was on Mo or a compound.", "In all 26 whole reactions that were checked against tabulated enthalpies (of metal halides, carbonyls and RuO₄), all four methods put the way from the gaseous precursor to the film too far uphill, by a mean 1.6 to 1.9 eV a molecule (47% to 57% of the mean size). Their spread doesn't show this error, and how it's shared among the steps is unknown.", "That check is of clean faces. Among spectators only two values were checked, water's binding among O on Ru and CO's barrier to burning among O on Rh (with 0.44 of a layer, against the measured 0.5), and the mean absolute error was 0.18 eV (20% of the mean size) in rev-vdW-DF2, 0.33 (37%) in r²SCAN+rVV10, 0.18 (21%) in optB88-vdW and 0.27 (30%) in RPBE. These are too few for a pass.", "A lower arrangement may exist. A fragment that is no step's reactant has seldom had such a start.", "Of 161 random states and tops on covered faces, a search twice as long from another seed found one lower by over 0.1 eV for 29 (18%), by 1.12 eV at most, and only a higher one for 25. It found one for 1 of the 2 that had none.", "In 14 random cases with no spin in the narrower cells, VASP's r²SCAN+rVV10 gave the saddles' heights over their two ends within 0.008 eV of this program's on average (1.0% of their mean size), and 0.04 eV at worst."], "search": "The learned potential PET-MAD relaxed 112 starts, and then 96 changes to the lowest. The starts brought the free molecule down onto the layer, and as that could bond its centre to the surface, 72 more were docked. Another learned potential relaxed the lowest again, with more starts. DFT relaxed 5 of the proposed structures.", "reaction": "MoBr4(g) → MoBr4*", "its_energy_eV": {"covered": {"rev-vdW-DF2": -2.62, "r²SCAN+rVV10": -2.61, "optB88-vdW": -2.4, "RPBE": -0.79, "range": "1.83 eV, 87% of their mean size (0.22 eV without RPBE)", "signs": "agree"}, "clean": {"rev-vdW-DF2": -3.6, "r²SCAN+rVV10": -3.33, "optB88-vdW": -3.52, "RPBE": -1.73}}, "rise_from_the_clean_face_eV": {"rev-vdW-DF2": 0.98, "r²SCAN+rVV10": 0.72, "optB88-vdW": 1.12, "RPBE": 0.94, "range": "0.40 eV, 43% of their mean size (0.40 eV without RPBE)", "signs": "agree"}, "in_rev-vdW-DF2": {"bonded": "Mo to 2 Mo and 4 Si; Br to 1 Si (×4)", "bonded_on_the_clean_face": "Mo to 3 Mo and 1 Si; Br to 1 Mo (×2); Br to 1 Si (×2)", "bonds_to_the_slab_Å": {"Mo1–Si(l)": [2.56, 2.62], "Mo1–Si(s)": [2.69, 2.74], "Mo1–Mo(s)": [3.05, 3.05], "Br2–Si(l)": [2.52], "Br3–Si(l)": [2.52], "Br4–Si(l)": [2.42], "Br5–Si(l)": [2.39]}, "own_bonds_Å": {"Mo1–Br2": 2.67, "Mo1–Br3": 2.69, "Mo1–Br4": 2.88, "Mo1–Br5": 2.93}, "bader_charge_e": -1.24, "bader_charges_e": {"Mo1": 0.72, "Br2": -0.47, "Br3": -0.48, "Br4": -0.5, "Br5": -0.51}, "work_function_eV": {"the_layer_alone": 4.97, "with_it": 5.05}, "structure_Å": "Mo1 0.00 0.00 1.96; Br2 -0.53 -2.28 3.25; Br3 0.48 2.30 3.25; Br4 2.31 -0.46 3.62; Br5 -2.37 0.50 3.60; Mo(s) 0.39 -1.56 -0.64; Mo(s) -0.46 1.57 -0.62; Si(s) -1.89 -0.65 0.08; Si(s) 1.82 0.65 0.07; Si(l) -2.14 1.42 1.41; Si(l) 2.07 -1.41 1.41; Si(l) -0.90 -3.09 0.89; Si(l) 0.84 3.11 0.89"}, "doubts": ["Some of these results are doubtful; see the notes after them."], "notes_on_the_results": {"doubts": ["In rev-vdW-DF2 1 of 5 starts of MoBr4* didn't stay as they were. The lowest of those became MoBr3* + Br*, 0.21 eV above the given state, which may be short-lived.", "On PET-MAD 58 of 112 starts of MoBr4* on the clean face broke up, so it may split as it lands. Its state is only the lowest that stayed whole."]}, "run_times": ["a search for a fragment's layers with the learned potential PET-MAD (104 atoms): 2,033 s on 16 vCPUs (AMD EPYC).", "anneals by molecular dynamics, and relaxations with a learned potential, and not DFT (84 atoms): 94 s on one shared H100.", "relaxations with a learned potential, and not DFT, 2 runs (84 to 89 atoms): 1 to 15 s each on one shared H100.", "rev-vdW-DF2 relaxation of a slab in our DFT code, 10 runs (84 to 89 atoms): 54 to 958 s each on 16 vCPUs (AMD EPYC, Intel Xeon).", "rev-vdW-DF2 single point on a slab in our DFT code, with a search for lower electronic states, 4 runs (84 to 89 atoms): 22 to 1,029 s each on 16 vCPUs (AMD EPYC, Intel Xeon).", "a search for a fragment's poses with the learned potential PET-MAD (89 atoms): 807 s on 16 vCPUs (AMD EPYC).", "r²SCAN+rVV10 single point on a slab in our DFT code, with a search for lower electronic states, 2 runs (84 to 89 atoms): 233 to 713 s each on 16 vCPUs (Intel Xeon).", "optB88-vdW single point on a slab in our DFT code, with a search for lower electronic states, 2 runs (84 to 89 atoms): 70 to 82 s each on 16 vCPUs (AMD EPYC, Intel Xeon).", "RPBE single point on a slab in our DFT code, with a search for lower electronic states, 2 runs (84 to 89 atoms): 61 to 93 s each on 16 vCPUs (Intel Xeon).", "rev-vdW-DF2 force constants of an adsorbate by finite differences in our DFT code (89 atoms): 621 s on 16 vCPUs (Intel Xeon)."]}